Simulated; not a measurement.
{"formula": "La2Ag2Ti3O10", "space_group": "I4/mmm", "property": "dielectric response", "method": {"name": "r²SCAN perturbation theory, at 0 K", "program": "dft", "known_error": "In our tests against measurements, in r²SCAN, electronic permittivities over 5, in transition metals' compounds, were typically 16% too high (12 crystals)."}, "notes": ["The indices and the reflectance, at normal incidence, hold well below the gap and above the vibrations, and the polarisability is by Clausius and Mossotti's relation. A single permittivity is a mean over directions, and the single index and the reflectance follow from the mean electronic permittivity. The principal indices are listed lowest first, and the birefringence is their spread.", "Tensors have x along a and y in the plane of a and b, and a Born tensor is that of the atom at its site's listed position, with a row for each direction of the field. An element's sites are numbered in the structure's order.", "The listed frequencies are harmonic, at Γ and transverse, with each degenerate set given once. Stability away from Γ wasn't calculated.", "The remaining notes are on the crystal's structure and ground state.", "r²SCAN puts Cu's and Ag's filled d levels too high, so such a compound's gap is typically 0.8 to 1.5 eV too narrow, and can close."], "caution": "Some of these results are doubtful; see the notes after them.", "values": {"static_permittivity": null, "electronic_permittivity": 5.57, "ionic_permittivity": null, "refractive_index": 2.36, "principal_refractive_indices": [2.357, 2.357, 2.367], "birefringence": 0.009, "reflectance_below_the_gap": 0.164, "electronic_polarisability_Å3_per_formula_unit": 30.6, "static_permittivity_tensor": null, "electronic_permittivity_tensor": [[5.56, 0, 0], [0, 5.56, 0], [0, 0, 5.6]], "born_charges_e": [{"site": "Ag", "mean": 1.45, "tensor": [[1.37, 0, 0], [0, 1.37, 0], [0, 0, 1.61]]}, {"site": "La", "mean": 4.31, "tensor": [[4.38, 0, 0], [0, 4.38, 0], [0, 0, 4.18]]}, {"site": "Ti1", "mean": 6.49, "tensor": [[6.77, 0, 0], [0, 6.77, 0], [0, 0, 5.92]]}, {"site": "Ti2", "mean": 5.42, "tensor": [[5.55, 0, 0], [0, 5.55, 0], [0, 0, 5.15]]}, {"site": "O1", "mean": -3.2, "tensor": [[-2.14, 0, 0], [0, -5.44, 0], [0, 0, -2.0]]}, {"site": "O2", "mean": -3.04, "tensor": [[-2.54, 0, 0], [0, -2.54, 0], [0, 0, -4.04]]}, {"site": "O3", "mean": -2.28, "tensor": [[-1.48, 0, 0], [0, -1.48, 0], [0, 0, -3.86]]}, {"site": "O4", "mean": -2.96, "tensor": [[-2.3, 0, 0], [0, -4.58, 0], [0, 0, -2.0]]}], "infrared_active_frequencies_cm-1": [12, 71, 96, 121, 179, 180, 191, 219, 232, 273, 403, 470, 557, 582, 608, 823], "permittivity_that_each_adds": null, "other_optical_frequencies_cm-1": [31, 63, 82, 125, 135, 197, 216, 226, 262, 296, 300, 301, 503, 559, 660, 866], "highest_polar_longitudinal_frequency_cm-1": 863}, "structure": {"cell": {"a": 3.837, "c": 28.823}, "sites": [["Ag", "4e", 0, 0, 0.2869], ["La", "4e", 0, 0, 0.4253], ["Ti", "2a", 0, 0, 0], ["Ti", "4e", 0, 0, 0.1474], ["O", "4c", 0, 0.5, 0], ["O", "4e", 0, 0, 0.067], ["O", "4e", 0, 0, 0.2081], ["O", "8g", 0, 0.5, 0.1322]], "relaxed_in": "r²SCAN", "starting_structure": "a measured one from the Crystallography Open Database"}, "ground_state": {"method": "r²SCAN", "program": "dft", "energy_above_hull_meV_per_atom": 38, "magnetic_order": "none"}, "notes_on_the_results": {"notes": ["The static permittivity is too unsure to count as a result. A polar vibration, at 12 cm⁻¹, is too near zero to tell whether the crystal would distort, since for such a vibration a real frequency under 20 cm⁻¹ can't be told from an imaginary one. As calculated, the static permittivity would be 258 in the plane of a and b and 22.9 along c, with a mean of 180. The polar vibrations' mean frequency, weighted by what each adds and taken over inverse squares, is only roughly 16 cm⁻¹.", "The lowest optical vibration's kinetic energy is 72% Ag, 12% La and 10% O, and the highest one's 75% O and 25% Ti.", "The structure's symmetry forbids piezoelectricity."]}, "run_times": {"this_property": ["r²SCAN DFPT Γ-point phonons, permittivity and Born charges with their ground state (17 atoms, 81 k-points, further k-points of its own for the field's response): 53 s on 16 vCPUs (AMD EPYC).", "r²SCAN DFPT Γ-point phonons with their ground state (17 atoms, 256 k-points): 92 s on 16 vCPUs (AMD EPYC).", "Together these used 39 vCPU-minutes."]}}